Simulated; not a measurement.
{"film": "amorphous InGaZnO₄", "defect": "one added H", "method": "Plane-wave PAW DFT in VASP 6.6.1, with the potentials In_d, Ga_d_GW, Zn, O and H, at 450 eV, in a periodic amorphous cell of about 72 metal atoms, made self-consistent at the one k-point (¼, ¼, ¼). Each run begins with a rough one in PBEsol, which in a charged cell gives a BRMIX warning, as it starts from neutral atoms. Every run is a single point at a structure that r²SCAN relaxed in our DFT code, in a cell that a learned potential had quenched. A defect's structure is a minimum from a search about one site. It needn't be the lowest there, nor its charge the stable one. The cell has one defect for about 100 O, and a uniform background cancels any charge. Its O are matched to the perfect film's by the least movement, which also names any vacant site, and a distance from the defect is from the nearest of that site and its H. r²SCAN and LAK are meta-GGAs, and HSE06 is a screened hybrid. A shift is a core electron's binding energy, as XPS sees it, less its element's mean in the perfect cell. An initial-state shift has no hole, and is that of the depth of r²SCAN's 1s level, for the metals too. A shift with the hole comes from the cost in total energy of taking an electron from one atom's O 1s, In 3d, Ga 2p or Zn 2p shell and out of the cell, while the valence electrons relax, without spin, and the atoms and the other core electrons are held. That cost less the 1s level's depth is set against its mean over eight O, or two atoms of that metal, drawn at random from the perfect cell, and the difference is added to the initial-state shift. A defect's cell is aligned with the perfect one on the levels of the half of the atoms that lie furthest from the defect. The atoms described are any hydroxyl's O, the nearest metal to any H on metal and, where electrons are trapped, the nearby metal or pair of metals whose spheres gain most s electrons in r²SCAN. Beside an H, those must also match the metals that hold the electrons in our DFT code. If that leaves no O or no metal, the most changed one is added, which is that within 4 Å whose 1s level the defect moves most, up or down. In, Ga and Zn count as bonded to O within 2.65, 2.35 and 2.5 Å, and to H within 2.45, 2.2 and 2.25, and H to O within 1.3.", "film's_making": "The film is modelled by 8 cubic, periodic and stoichiometric cells of 168 atoms, with no surface and no hydrogen of their own. A learned potential cooled each from a melt, at 10 K/ps from 1,900 to 700 K, at no pressure. r²SCAN relaxed the cells to zero pressure, though a cube keeps a shear stress of about 1 GPa, and aged them: it put a vacancy (neutral, and +2) or a proton at each O, or a hydride beside each metal atom, relaxed, undid that and relaxed again, and kept any form that was over 0.04 eV lower with no O–O or metal–metal bond. A wider search can still find lower ones. A sputtered or ALD film isn't made so, and its structure may differ.", "known_errors": "An initial-state shift can have the wrong sign beside a defect: in our first 450 or so defects, r²SCAN's hole added 0.4 to 1.0 eV at a hydroxyl, and took 0.3 to 1.0 eV from a metal with trapped electrons, 0.2 ± 0.1 from a hydride's metal and 0.1 ± 0.2 from an O beside a vacancy. Beside a charged defect that was alone, with no free carriers, the shifts would be roughly 0.2 eV higher for each positive charge and lower for each negative one, which can be 100% of them, and that isn't added. The few drawn atoms leave the zero of the shifts with a hole unsure by about 0.04 eV, or 8% of a shift of 0.5 eV. In five defects' cells, a cutoff of 600 eV or four k-points moved r²SCAN's shifts by at most 0.01 eV, or 2% of their mean size. Between gases, such shifts were within about 5% of those of PySCF with all electrons, though each metal had only two or three gases. No larger cell was tried, and no second code has repeated a film.", "lab_check": "Against hydroxyls' measured O 1s shifts in eight crystalline hydroxides and oxyhydroxides, r²SCAN's were 14% (0.16 eV) off on average, mostly too small, which passes our bar of 25%. LAK's and HSE06's were 12% off. In amorphous InGaZnO₄, ZnGa₂O₄ and ZnAl₂O₄, seven separations of O 1s from a metal's line, less the same in that metal's own oxide, were 92% (0.23 eV) off in r²SCAN, which misses that bar, though the sources themselves scatter by 0.1 to 0.3 eV. The shifts of metal–metal bonds in GaSe and InSe had the right sign and were 33% too small, but are too few for a test. No shift at a vacancy or a hydride was checked.", "series": "XPS shifts: added H atoms in amorphous InGaZnO₄", "cell": {"name": "cell 8, site 114", "atoms_with_no_defect": "In24 Ga24 Zn24 O96", "side_Å": 12.92, "film's_density_g/cm³": 5.84}, "charge": "+1", "hydrogen_is": "a hydroxyl", "atoms_within_4_Å_of_the_defect_or_described_below,_by_their_numbers_in_this_cell,_xyz_in_Å": "H 168: 0.00 0.00 0.00; O 80: -0.70 -0.06 -0.66; O 147: 0.63 -2.45 -0.25; In 20: -1.48 1.89 -1.01; O 143: -0.28 2.55 0.55; In 22: -1.16 -2.05 -1.22; O 101: -1.14 0.37 2.49; Ga 40: -2.57 -0.12 1.53; Ga 28: 2.20 -1.81 -1.00; O 162: 3.14 -0.38 -0.22; O 125: 1.32 -1.33 -2.61; O 78: 0.25 1.72 -2.71; O 74: -3.00 1.21 0.30; O 119: -2.74 -1.71 0.54; O 150: 1.72 -0.98 2.64; Zn 59: -0.65 2.32 2.43; Ga 46: 3.12 -0.31 1.66; In 21: 1.29 -2.91 1.75; Ga 32: 1.07 0.23 -3.47; Ga 34: 1.12 3.55 0.03; Zn 69: -0.35 -0.97 3.62; O 114: 2.50 2.69 -0.84; O 100: -2.59 -1.32 -2.54; O 115: -0.60 -2.81 2.75", "atoms": [{"line": "O 1s of atom 80", "is": "a hydroxyl's O", "neighbours_(and_how_many_O_each_metal_has)": "In at 2.12 Å (6 O), In at 2.13 Å (6 O); H at 0.963 Å", "from_the_defect_Å": 0.96, "in_the_perfect_film": "Ga at 1.86 Å (4 O), In at 2.09 Å (5 O), In at 2.14 Å (6 O)", "moved_from_there_Å": 0.05, "initial-state_shift_in_r²SCAN_eV": -0.08, "of_which_the_change_from_the_perfect_film_eV": 0.71, "shift_with_the_hole_eV": {"r²SCAN": 0.75, "LAK": 0.87, "HSE06": 0.74}}, {"line": "Ga 2p of atom 32", "is": "the most changed metal within 4 Å", "neighbours": "O at 1.81, 1.83, 1.86 and 1.90 Å; nearest metal Zn at 2.93 Å", "from_the_defect_Å": 3.64, "in_the_perfect_film": "O at 1.83, 1.83, 1.85 and 1.86 Å; nearest metal In at 2.97 Å", "moved_from_there_Å": 0.08, "initial-state_shift_in_r²SCAN_eV": -0.12, "of_which_the_change_from_the_perfect_film_eV": -0.32, "shift_with_the_hole_eV": {"r²SCAN": -0.06, "LAK": -0.11, "HSE06": -0.06}}], "other_atoms_within_4_Å": {"columns": "the atom (and its neighbours), its distance from the defect in Å, its initial-state shift in r²SCAN, and the change in that from the perfect film, in eV", "rows": ["O 147 (In2Ga) 2.54 -0.18 0.01", "In 20 (6 O) 2.60 -0.28 -0.11", "O 143 (InGaZn) 2.62 -0.19 -0.01", "In 22 (6 O, was 5 O) 2.65 0.26 0.18", "O 101 (GaZn2) 2.76 -0.21 0.12", "Ga 40 (4 O) 2.99 -0.03 0.28", "Ga 28 (5 O) 3.02 0.29 -0.19", "O 162 (InGa2) 3.17 0.43 0.07", "O 125 (Ga2Zn, was InGa2Zn) 3.22 0.15 -0.61", "O 78 (In2GaZn) 3.22 0.00 -0.24", "O 74 (In2Ga, was In3Ga) 3.25 -0.34 -0.28", "O 119 (In2Ga2, was InGa2) 3.28 0.43 0.51", "O 150 (InGaZn2) 3.30 0.26 0.05", "Zn 59 (4 O) 3.42 -0.05 0.05", "Ga 46 (4 O) 3.55 0.03 0.05", "In 21 (6 O) 3.63 -0.37 -0.05", "Ga 34 (4 O) 3.73 -0.17 -0.09", "Zn 69 (5 O) 3.77 0.15 -0.01", "O 114 (Ga2Zn) 3.77 0.20 -0.10", "O 100 (In2Ga) 3.86 -0.07 0.00", "O 115 (In3Zn) 3.98 -0.13 0.00"]}, "initial-state_shifts_in_r²SCAN_of_the_cell's_95_O_other_than_a_hydroxyl's": {"mean_change_from_the_perfect_film_of_the_12_within_4_Å_eV": -0.04, "greatest_eV": {"here": 0.82, "at_the_same_sites_in_the_perfect_film": 0.99}, "number_over_+0.8_eV": {"here": 1, "at_the_same_sites_in_the_perfect_film": 1}}, "rough_addition_to_the_shifts_beside_the_defect_if_it_were_alone,_with_no_background_or_free_carriers,_as_a_point_charge_in_the_film's_calculated_static_permittivity_eV": 0.2, "mean_seconds_for_one_hole_on_16_vCPUs,_with_the_last_two_starting_from_r²SCAN's_orbitals": {"the start in PBEsol": 252, "r²SCAN": 386, "LAK": 472, "HSE06": 2630}, "run_times": ["r²SCAN ground state, with core levels and field gradients, in VASP, 2 runs (168 to 169 atoms): 472 to 492 s each on 16 vCPUs (AMD EPYC, Intel Xeon).", "single points with a core hole in r²SCAN, then LAK, then HSE06, in VASP, 2 runs (169 atoms): 3,565 to 3,921 s each on 16 vCPUs (Intel Xeon).", "LAK ground state, with core levels and field gradients, in VASP (169 atoms): 908 s on 16 vCPUs (AMD EPYC).", "HSE06 ground state, with core levels and field gradients, in VASP (169 atoms): 3,387 s on 16 vCPUs (AMD EPYC)."]}